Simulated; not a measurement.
{"formula": "MoIr3", "space_group": "Pmmn", "property": "Bader charges", "method": {"name": "r²SCAN, with Bader's analysis of the density", "program": "our DFT code", "known_error": "In our tests on over 100 crystals, our DFT code's and VASP's mean charges of an element differed by 0.01 e in the median, and by about 0.3 e at most, in perchlorates, where our DFT code's match a calculation with all the electrons."}, "notes": ["A Bader charge is not an oxidation state: in a salt it's usually smaller, and in an alloy it also counts how the atoms share the space.", "Our own script averages the atoms' charges, and gives any maximum of the density on a bond between two like atoms of a non-metal or metalloid to those atoms.", "Electrons between the atoms, as in an electride, count as an atom's unless the density has a maximum there.", "The values leave out spin–orbit coupling."], "structure": {"origin_choice": 2, "cell": {"a": 4.359, "b": 5.514, "c": 4.799}, "sites": [["Mo", "2a", 0.25, 0.25, 0.1678], ["Ir", "2b", 0.25, 0.75, 0.1658], ["Ir", "4e", 0.25, 0.0045, 0.6697]], "relaxed_in": "r²SCAN", "starting_structure": "a calculated one from the Alexandria database"}, "values": {"mean_charges_e": {"Mo": 1.19, "Ir": -0.4}, "mean_basin_volumes_Å3": {"Mo": 11.6, "Ir": 15.4}}, "ground_state": {"method": "r²SCAN", "program": "our DFT code", "energy_above_hull_meV_per_atom": 29, "magnetic_order": "none"}, "notes_on_the_results": {"notes": ["The remaining notes are on the crystal's structure and ground state.", "The crystal lies 29 meV per atom above another structure of this formula, a measured one (COD 1523680) in space group P6_3/mmc."]}, "run_times": {"this_property": ["Our DFT code, r²SCAN single point with Bader charges (8 atoms, 756 k-points): 50 s on 4 vCPUs (Intel Xeon)."]}}